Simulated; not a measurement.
{"formula": "Ti3Si", "space_group": "P4_2/n", "property": "Bader charges", "method": {"name": "r²SCAN, with Bader's analysis of the density", "program": "our DFT code", "known_error": "In our tests on over 100 crystals, our DFT code's and VASP's mean charges of an element differed by 0.01 e in the median, and by about 0.3 e at most, in perchlorates, where our DFT code's match a calculation with all the electrons."}, "notes": ["Sites are numbered by element in the order of the structure's list, and are given only where an element's atoms differ by 0.05 e or more.", "A Bader charge is not an oxidation state: in a salt it's usually smaller, and in an alloy it also counts how the atoms share the space.", "Our own script averages the atoms' charges, and gives any maximum of the density on a bond between two like atoms of a non-metal or metalloid to those atoms.", "Electrons between the atoms, as in an electride, count as an atom's unless the density has a maximum there.", "The remaining notes are on the crystal's structure and ground state.", "r²SCAN can give a metal moments that are too large, or that the real one lacks, and can choose the wrong order."], "structure": {"origin_choice": 2, "cell": {"a": 10.14, "c": 5.094}, "sites": [["Ti", "8g", 0.0334, 0.5705, 0.2463], ["Ti", "8g", 0.1069, 0.2203, 0.0289], ["Ti", "8g", 0.1414, 0.6677, 0.7168], ["Si", "8g", 0.0456, 0.2062, 0.5359]], "relaxed_in": "r²SCAN", "starting_structure": "a calculated one from the Materials Project"}, "values": {"mean_charges_e": {"Ti": 0.77, "Si": -2.3}, "charges_of_unlike_sites_e": {"Ti1": 0.67, "Ti2": 0.96, "Ti3": 0.67}, "mean_basin_volumes_Å3": {"Ti": 13.8, "Si": 24.0}}, "ground_state": {"method": "r²SCAN", "program": "our DFT code", "energy_above_hull_meV_per_atom": 8, "magnetic_order": "antiferromagnetic"}, "run_times": {"this_property": ["Our DFT code, r²SCAN single point with Bader charges (32 atoms, 180 k-points, spin-polarised): 2.8 min on 16 vCPUs (AMD EPYC)."]}}